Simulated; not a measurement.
{"formula": "Cu2GeS3", "space_group": "Cc", "property": "point defect", "of": {"defect": "Ge on Cu's site", "site": ["Cu", "4a", 0.0043, 0.2521, 0.4993]}, "method": {"name": "HSE06 supercell at one k-point, with the atoms held where r²SCAN left them after a search in PBEsol, and corrected for its size", "program": "VASP 6.6.1, with our DFT code for the band gap and the permittivities, and pydefect 0.10.1 for the correction", "known_error": "This sort of defect wasn't checked systematically, but donors' levels deeper than 0.1 eV were 0.3 eV from measured ones on average, and anion vacancies' 0.5 eV."}, "notes": ["Only the nearest neighbours are listed, so longer bonds may be left out.", "A shallow level's depth isn't the hybrid's own, since the model takes its mass and permittivity from the study in r²SCAN.", "The remaining notes are on the crystal's structure and ground state.", "r²SCAN puts Cu's and Ag's filled d levels too high, so such a compound's gap is typically 0.6 to 1.1 eV too narrow, and can close."], "caution": "Some of these results are doubtful; see the notes after them.", "values": {"host_band_gap_eV": 1.19, "stable_charges": [1, 0], "further_charges_may_be_stable": true, "transition_levels": [{"charges": "+1/0", "above_valence_band_eV": 1.18, "below_conduction_band_eV": 0.02, "kind": "shallow donor"}]}, "structure": {"cell": {"a": 6.423, "b": 11.211, "c": 6.443, "beta": 109.05}, "sites": [["Cu", "4a", 0, 0.0848, 0], ["Cu", "4a", 0.0043, 0.2521, 0.4993], ["Ge", "4a", 0.02, 0.4126, 0.0186], ["S", "4a", 0.3796, 0.0824, 0.1328], ["S", "4a", 0.3807, 0.2471, 0.6259], ["S", "4a", 0.384, 0.4155, 0.1243]], "relaxed_in": "r²SCAN", "starting_structure": "a calculated one from the Materials Project"}, "ground_state": {"method": "r²SCAN", "program": "our DFT code", "energy_above_hull_meV_per_atom": 9, "magnetic_order": "none"}, "notes_on_the_results": {"notes": ["Charges from +3 to +1 were calculated, in a supercell of 48 atoms whose images lie 9.8 Å apart. There, at one mean-value k-point, away from Γ, VASP relaxed eleven defect structures with PBEsol, and then, with r²SCAN, the best at each charge that the defect held. A relaxation stops, often at its first step in the second functional, once it is predicted to gain under 4 meV more in the first or 8 meV in the second, and that gain is counted. One that runs out of steps may have up to 50 meV left. The size correction (after Kumagai and Oba) uses a static permittivity of 10.9 to 13.5 by axis, from our DFT code's perturbation theory with r²SCAN. That functional gives this crystal a direct gap of only 0.43 eV, so the permittivity is a rough one, from a coarse k-mesh that avoids the points of high symmetry. Of two sites it is on the one that is lowest at a charge of +3, by 0.04 eV in PBEsol. Its other charges were started only there, and on another site its levels may differ.", "VASP then ran HSE06 on three of the defect's structures and on the perfect cell, with the atoms held. Those are the states that were stable in r²SCAN or might become so, and the hybrid hasn't tested any other charge. The valence-band top is the perfect cell's highest level, moved by r²SCAN's step from its k-point to the true top, and the gap of 1.2 eV is HSE06's by our DFT code.", "As the Fermi level rises through the gap, the defect's charge goes from +1 to 0. (+1/0) is shallow: no supercell had that charge, and a hydrogen-like model with a calculated band mass of 0.17 free-electron masses binds it by roughly 0.016 eV. No negative state was found to be stable in the gap.", "Counting from the valence-band top, the study from r²SCAN's energies, in the same gap, has (+3/+2) at 0.05 eV; (+2/+1) at 0.11 eV; (+1/0) shallow, about 0.016 eV from the conduction-band bottom by a hydrogen-like model. Not all of that study's levels are settled.", "At a charge of +1, it has 3 S at 2.41 to 2.50 Å and 2 Cu at 2.67 to 2.72 Å, where Cu had 4 S at 2.28 Å (of which 1 S is now 3.66 Å away), and lies 1.5 Å off the site.", "No run was made at a charge of 0, so a deeper state there isn't ruled out. No run was made at a negative charge, since the search stops where PBEsol shows no level of the defect's own for more electrons, so such a state isn't ruled out."]}, "run_times": {"this_property": ["Our DFT code, r²SCAN single point (12 atoms, 36 k-points): 11 s on 4 vCPUs (AMD EPYC).", "Our DFT code, HSE06 single point with band energies (12 atoms, 80 k-points, bands at 3 k-points): 2.4 min on 16 vCPUs (AMD EPYC).", "Our DFT code, r²SCAN single point with band energies (12 atoms, 100 k-points, bands at 4 k-points): 19 s on 4 vCPUs (AMD EPYC).", "Our DFT code, r²SCAN DFPT permittivity and Born charges with their ground state (12 atoms, 36 k-points): 2.9 min on 16 vCPUs (AMD EPYC).", "Our DFT code, r²SCAN DFPT Γ-point phonons with their ground state (12 atoms, 36 k-points): 16 min on 16 vCPUs (AMD EPYC).", "pydefect, finite-size charge corrections, 17 runs: 2 to 4 s each on 4 vCPUs (AMD EPYC), summing to 43 s.", "Its runs, timed or not, include those on the perfect crystal, and the semilocal search for the defect's structures."]}}